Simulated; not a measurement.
{"formula": "SrAsSe2F", "space_group": "P4/nmm", "property": "effective masses", "method": {"name": "r²SCAN+rVV10 without spin–orbit coupling or phonons, as the bare bands' conductivity masses, averaged over each edge's carriers at 300 K", "program": "The DFT code and BoltzTraP2 26.3.1", "known_error": "In our tests against HSE06 with spin–orbit coupling, r²SCAN's mean masses were 8% off for the electrons of 12 semiconductors and 13% off for the holes of nine, which were mostly too light."}, "notes": ["A carrier's mass is the harmonic mean over directions.", "The distance to the next band is the least at one k-point, among the states within 0.1 eV of the edge.", "Coordinates of k are in the reciprocal axes of the conventional cell."], "caution": "The crystal's structure or ground state is in some doubt; see the notes after the results.", "structure": {"origin_choice": 2, "cell": {"a": 3.935, "c": 14.116}, "sites": [["Sr", "2c", 0.25, 0.25, 0.1041], ["As", "2c", 0.25, 0.25, 0.6311], ["Se", "2c", 0.25, 0.25, 0.3962], ["Se", "2c", 0.25, 0.25, 0.7973], ["F", "2a", 0.75, 0.25, 0]], "relaxed_in": "r²SCAN+rVV10", "starting_structure": "a calculated one from the Alexandria database"}, "values": {"electron_mass_mₑ": 0.14, "electron_masses_by_direction_mₑ": {"in the ab plane": 0.095, "along c": 12}, "electron_density_of_states_mass_mₑ": 2.9, "effective_density_of_conduction_states_at_300_K_per_cm3": 1.2e+20, "conduction_bottom_at": "near k = (0.48, 0, 0.01)", "distance_to_the_next_conduction_band_eV": 0.0, "hole_mass_mₑ": 0.098, "hole_masses_by_direction_mₑ": {"in the ab plane": 0.065, "along c": 36}, "hole_density_of_states_mass_mₑ": 0.73, "effective_density_of_valence_states_at_300_K_per_cm3": 1.6e+19, "valence_top_at": "near k = (0.48, 0, 0.01)", "distance_to_the_next_valence_band_eV": 0.0}, "ground_state": {"method": "r²SCAN+rVV10", "program": "dft", "energy_above_hull_meV_per_atom": 58, "magnetic_order": "none"}, "notes_on_the_results": {"notes": ["The interpolation failed our checks on a uniform k-mesh of 256 points, so these masses are from one of 1,800, with any finer points near the band edges.", "The remaining notes are on the crystal's structure and ground state.", "In r²SCAN+rVV10, a gap as narrow as this crystal's is often half the real one, or less."]}, "run_times": {"this_property": ["r²SCAN+rVV10 single point with band energies, 2 runs (10 atoms, 128 k-points): 12 s (bands at 2 k-points) and 18 s (bands at 40 k-points) on 4 vCPUs (AMD EPYC).", "r²SCAN+rVV10 single point with band energies, 9 runs (10 atoms, 128 k-points): from 6 s (bands at 129 k-points) to 23 s (bands at 759 k-points) on 16 vCPUs (AMD EPYC), summing to 2.1 min.", "BoltzTraP2, band interpolation and Boltzmann transport (10 atoms, 6 bands, 631 irreducible k-points): 21 s on 4 vCPUs (AMD EPYC).", "BoltzTraP2, band interpolation and Boltzmann transport, 2 runs (10 atoms, 6 bands): 2.3 min (1,817 irreducible k-points) and 10 min (4,972 irreducible k-points) on 32 vCPUs.", "r²SCAN+rVV10 single point with band energies, 2 runs (10 atoms, 128 k-points, bands at 2 k-points): 10 to 12 s each on 4 vCPUs (AMD EPYC).", "r²SCAN+rVV10 single point with band energies, 9 runs (10 atoms, 128 k-points): from 14 s (bands at 180 k-points) to 43 s (bands at 2,075 k-points) on 16 vCPUs (AMD EPYC), summing to 3.3 min.", "Together these used 8.1 vCPU-hours."]}}